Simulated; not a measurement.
{"formula": "BiMgCrO5", "space_group": "P2_1/c", "property": "band gap and magnetic moments under pressure", "method": {"name": "r²SCAN+U (U = 1 eV on Cr), from cells of slightly less and more volume with the shape and atoms relaxed, at 0 K", "program": "dft", "known_error": "In our tests of r²SCAN on nine mostly stiff crystals without moments, the gap's dE/d ln V was on average 1.0 eV from the measured one and its dE/dP 7 meV per GPa, though a soft crystal's error per GPa can be many times that, and those tests say nothing of a magnet's slopes."}, "notes": ["The slopes leave out spin–orbit coupling, which can change them.", "The remaining notes are on the crystal's structure and ground state.", "r²SCAN+U can choose the wrong magnetic order, or give one to a crystal that really has none."], "caution": "Some of these results are doubtful; see the notes after them.", "values": {"gap_slope_with_pressure_meV_per_GPa": null, "gap_slope_with_log_volume_eV": null, "least_direct_gap_slope_with_log_volume_eV": null, "log_moment_slope_with_log_volume": -0.07, "hydrostatic_bulk_modulus_GPa": 68.8}, "structure": {"cell": {"a": 5.289, "b": 11.605, "c": 7.787, "beta": 112.6}, "sites": [["Bi", "4e", 0.0654, 0.0967, 0.1795], ["Mg", "4e", 0.4509, 0.0795, 0.8246], ["Cr", "4e", 0.1905, 0.6486, 0.973], ["O", "4e", 0.1465, 0.1729, 0.6367], ["O", "4e", 0.2375, 0.0251, 0.9835], ["O", "4e", 0.2642, 0.5744, 0.1748], ["O", "4e", 0.295, 0.5681, 0.8282], ["O", "4e", 0.3189, 0.7145, 0.5158]], "relaxed_in": "r²SCAN+U (U = 1 eV on Cr)", "starting_structure": "a calculated one from the Materials Project"}, "ground_state": {"method": "r²SCAN+U", "program": "dft", "energy_above_hull_meV_per_atom": 54, "band_gap_eV": 0.3, "band_gap_with_spin_orbit_eV": 0.3, "magnetic_order": "ferromagnetic"}, "notes_on_the_results": {"notes": ["With 1% less and more volume (steps of 0.01 in ln V), and the shape and atoms relaxed, in the same magnetic order, the pressure changes by +0.67 and −0.70 GPa, which is a bulk modulus of 68.8 GPa. Each 1% of volume changes a by 0.42%, b by 0.21% and c by 0.34%, and the angles too.", "The r²SCAN+U gap changes by +55 meV when squeezed and by −24 meV when stretched. Those make no single slope. The squeezed side alone gives a dE/d ln V of −5.49 eV and the stretched side −2.37, and neither counts as a result.", "The least direct gap changes by +81 meV when squeezed and by −55 meV when stretched. Those make no single slope. The squeezed side alone gives a dE/d ln V of −8.13 eV and the stretched side −5.55, and neither counts as a result.", "The integral of the spin density's size, which is 0.16 μB per atom, changes by +0.03% when squeezed and by −0.11% when stretched, so d ln m/d ln V is −0.07. The net moment doesn't change.", "The remaining notes are on the crystal's structure and ground state.", "The ground state's band edges weren't searched for again with spin–orbit coupling, so its gap with that may be too wide.", "In our tests on oxides of tetravalent or pentavalent Cr, so narrow a gap in r²SCAN with a U was typically a quarter of HSE06's. So it may be several times too narrow, though the only one that we could set against measurement was too wide."]}, "run_times": {"this_property": ["r²SCAN+U relaxation in a fixed cell, 9 runs (32 atoms, 108 k-points, spin-polarised): from 65 s (2 steps) to 8.8 min (7 steps) on 16 vCPUs, summing to 30 min.", "r²SCAN+U single point with band energies, 3 runs (32 atoms, 108 k-points, bands at 34 k-points, spin-polarised): 61 s to 1.8 min each on 16 vCPUs, summing to 3.8 min.", "Together these used 9.1 vCPU-hours."]}}